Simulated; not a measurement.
{"formula": "LiBiZnF6", "space_group": "P-31c", "property": "orbital make-up of the electronic states", "method": {"name": "r²SCAN, with Löwdin's projections of the states", "program": "our DFT code", "known_error": "In our tests on 61 crystals, our DFT code and VASP agreed within 0.05 eV on a centre and 1 point on a share nine times in ten, but another choice of orbitals often changes a share by 10 to 60% of itself, and typically moves a centre by 0.1 eV, or by 0.3 for an early metal's d and 0.7 for a metal's p."}, "notes": ["Our DFT code projects the states on free atoms' orbitals, made orthogonal by Löwdin's method, and our own script averages over energy, so counts and shares are approximate.", "A shell's centre is the mean energy of the middle 80% of its filled states, over all its element's atoms, and its marks are the means around their 10% and 90% points. Its count includes its share of the bonds, so a formally empty shell has one too.", "What a shell has below the lowest energy that is counted, as in the 2s bands of N, O and F, is left out, so its count can be short.", "In our tests against measurement (in arXiv:1505.05245 and arXiv:2007.11150), r²SCAN put the d states of Zn and Cd 1.6 to 3.2 eV too high.", "Energies are from the valence-band top, and states are counted down to −12 eV, or −17 for Bi 6s and Zn 3d. A shell may have gaps between its marks, so its centre is a mean and needn't be a level. Weight in a distant band can pull a mark far out, and the centre too.", "The shares of the highest filled and the lowest empty state are means over any states that are degenerate with them. Those within 0.3 eV can differ, since a flatter band nearby can outweigh that state.", "The rest of the states lies in shells that aren't named, such as most elements' outer s, or in no orbital, as between the atoms. Most metals' empty p shells aren't projected on, so their neighbours' counts and shares take in part of that weight.", "These states are calculated without spin–orbit coupling, which would split Bi 6p.", "The remaining notes are on the crystal's structure and ground state.", "Without spin–orbit coupling, the gap in r²SCAN of a compound of Pb, Bi or Po can be far wider than the real one, as it is in PbTe and Bi₂Te₃.", "With spin–orbit coupling a gap in r²SCAN is usually too narrow, so it needn't be nearer the real one than the gap without."], "structure": {"cell": {"a": 5.184, "c": 9.937}, "sites": [["Li", "2c", "1/3", "2/3", 0.25], ["Bi", "2b", 0, 0, 0], ["Zn", "2d", "2/3", "1/3", 0.25], ["F", "12i", -0.0009, 0.3535, 0.6371]], "relaxed_in": "r²SCAN", "starting_structure": "a calculated one from the Alexandria database"}, "values": {"filled_shells": {"Bi 6s": {"electrons_per_atom": 1.9, "centre_eV": -7.42, "lower_mark_eV": -9.3, "upper_mark_eV": -0.5}, "Bi 6p": {"electrons_per_atom": 0.9, "centre_eV": -4.33, "lower_mark_eV": -5.3, "upper_mark_eV": -2.6}, "Zn 3d": {"electrons_per_atom": 10.0, "centre_eV": -3.36, "lower_mark_eV": -5.0, "upper_mark_eV": -1.2}, "F 2p": {"electrons_per_atom": 5.7, "centre_eV": -3.11, "lower_mark_eV": -5.0, "upper_mark_eV": -1.5}}, "shares_within_0.3_eV_of_the_valence_band_top_percent": {"F 2p": 66, "Bi 6s": 18, "Zn 3d": 14, "the rest": 1}, "shares_within_0.3_eV_of_the_conduction_band_bottom_percent": {"Bi 6p": 61, "F 2p": 12, "the rest": 26}, "shares_of_the_highest_filled_state_percent": {"F 2p": 67, "Bi 6s": 19, "Zn 3d": 14}, "shares_of_the_lowest_empty_state_percent": {"Bi 6p": 57, "F 2p": 11, "the rest": 33}}, "ground_state": {"method": "r²SCAN", "program": "our DFT code", "energy_above_hull_meV_per_atom": 21, "magnetic_order": "none"}, "run_times": {"this_property": ["Our DFT code, r²SCAN single point with density of states (18 atoms, 108 k-points, 1,014-point k-mesh for the density of states): 21 s on 16 vCPUs (Intel Xeon)."]}}